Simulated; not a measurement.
{"formula": "NdB6", "space_group": "Pm-3m", "property": "the elastic constants, and the bulk, shear and Young's moduli, in a hybrid", "method": {"name": "small strains in a hybrid, starting from the crystal as relaxed in r²SCANh", "program": "dft", "run_in": "r²SCANh", "as_run": ["The DFT code strained the relaxed crystal in r²SCANh. Its stresses are corrected for a coarse k-mesh by runs of r²SCAN. r²SCAN has next to no gap there, so that correction is rough. With unscreened exchange a metal's shear constants may be further off."], "in_general": "The crystal is strained slightly along each independent direction, in the hybrid that relaxed it and its own magnetic order. Each cell's atoms are relaxed on a coarse k-mesh, and r²SCAN's change of stress on a fine one corrects for that, except in a magnetic or correlated insulator, or where a strain nearly closes r²SCAN's gap. The moduli are Hill's means at 0 K. The DFT code relaxes the crystal and each strained cell's atoms, and gives the stresses. Our own scripts combine them and fit the constants.", "caveats": ["Those differ slightly, which adds to the error of any difference between the runs, and can by itself fail a check.", "Our PAW files hold the 4f electrons of Nd in the core, as those of a trivalent ion, so its 4f moments and levels are left out unless a method treats that shell by name."]}, "caution": "Some of these results are doubtful; see the notes after them.", "values": {"bulk_modulus_in_GPa": 184, "shear_modulus_in_GPa": 118, "Young's_modulus_in_GPa": 291}, "structure": {"cell": {"a": 4.124}, "sites": [["Nd", "1a", 0, 0, 0], ["B", "6f", 0.2001, 0.5, 0.5]], "relaxed_in": "r²SCANh", "starting_structure": "a measured one from the Crystallography Open Database"}, "notes_on_the_results": {"notes": ["The DFT code strained the relaxed crystal in r²SCANh. Its stresses are corrected for a coarse k-mesh by runs of r²SCAN. r²SCAN has next to no gap there, so that correction is rough. With unscreened exchange a metal's shear constants may be further off.", "Elastic constants in GPa (atoms relaxed under strains of about 2%): C₁₁ = 492, C₁₂ = 29.8, C₄₄ = 72.4.", "A polycrystal, by Hill's mean: bulk modulus 184 GPa, shear modulus 118 GPa, Young's modulus 291 GPa, Poisson's ratio 0.24. The crystal is so anisotropic that the mean is only a rough guide, since Reuss's and Voigt's bounds put the shear modulus between 99.9 and 136 GPa.", "With 500 k-points on the coarse mesh in place of 256, the bulk and shear moduli are 184 and 119 GPa, and single strains' stiffnesses move by up to 3%.", "Held at the hybrid's lattice and not its own, and with its atoms relaxed, r²SCAN gives a bulk modulus of 184 GPa and a shear modulus of 120 GPa."], "on_the_method": {"caveats": ["With 500 k-points on the coarse mesh in place of 256, the bulk and shear moduli are 184 and 119 GPa, and single strains' stiffnesses move by up to 3%."]}}, "run_times": {"this_calculation": ["r²SCAN relaxation in a fixed cell for the elastic constants, 3 runs (7 atoms, 17×17×17 k-mesh): from 6 s (3 steps) to 47 s (5 steps) on 16 vCPUs, summing to 72 s.", "r²SCANh relaxation in a fixed cell for the elastic constants, 2 runs (7 atoms, 256 k-points, 3 steps): 81 to 86 s each on 16 vCPUs (Intel Xeon).", "r²SCAN single point for the elastic constants, 4 runs (7 atoms): from 4 s (256 k-points) to 5 s (500 k-points) on 4 vCPUs, summing to 17 s.", "r²SCAN single point for the elastic constants, 2 runs (7 atoms, 17×17×17 k-mesh): 5 to 13 s each on 16 vCPUs.", "r²SCANh single point for the elastic constants, 2 runs (7 atoms, 500 k-points): 30 to 51 s each on 16 vCPUs.", "Together these used 91 vCPU-minutes."]}}